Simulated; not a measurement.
{"formula": "CsMgI3", "space_group": "P6_3/mmc", "property": "electric field gradients and quadrupole couplings", "method": {"name": "r²SCAN+rVV10", "program": "dft", "known_error": "In our tests on 74 crystals, 83 quadrupole couplings of various elements lay typically 10% from the measured ones, and within 25% four times in five, though small ones can be far off."}, "notes": ["The gradients are for atoms at rest. Vzz is the tensor's principal value of largest size. A coupling is the size of eQVzz/h, for the isotope's tabulated quadrupole moment Q (Stone, IAEA, INDC(NDS)-0833, 2021).", "Spin–orbit coupling is left out, which can move the gradients at and beside I. In our tests it moved some heavy elements' by next to nothing, and Bi's in Bi₂Se₃ by over half.", "The remaining notes are on the crystal's structure and ground state.", "The gap of a halide in r²SCAN+rVV10 is typically 25 to 35% too narrow, by our tests."], "caution": "The crystal's structure or ground state is in some doubt; see the notes after the results.", "structure": {"cell": {"a": 8.163, "c": 6.942}, "sites": [["Cs", "2c", "1/3", "2/3", 0.25], ["Mg", "2a", 0, 0, 0], ["I", "6h", 0.8347, 0.6694, 0.25]], "relaxed_in": "r²SCAN+rVV10", "starting_structure": "a calculated one from the Open Quantum Materials Database"}, "values": {"sites": {"Cs": {"Vzz_1e21_V_per_m2": 2.58, "asymmetry": 0.0, "isotope": "133Cs", "quadrupole_coupling_size_MHz": 0.214, "highest_NQR_line_MHz": 0.046}, "Mg": {"Vzz_1e21_V_per_m2": -0.083, "asymmetry": 0.03, "isotope": "25Mg", "quadrupole_coupling_size_MHz": 0.399, "highest_NQR_line_MHz": 0.12}, "I": {"Vzz_1e21_V_per_m2": -15.9, "asymmetry": 0.48, "Vzz_axis": "at right angles to c", "isotope": "127I", "quadrupole_coupling_size_MHz": 265, "highest_NQR_line_MHz": 76.3}}}, "ground_state": {"method": "r²SCAN+rVV10", "program": "dft", "energy_above_hull_meV_per_atom": 0, "magnetic_order": "none"}, "notes_on_the_results": {"notes": ["By Löwdin's projections, I's p orbital along the axis of Vzz holds 1.88 electrons, and the two across it 1.84 each on average. These counts move charge from anions to cations, so they compare only between sites with like neighbours, and to about 0.03 electron. In our tests an imbalance of under 0.2 electron followed the gradient poorly.", "The remaining notes are on the crystal's structure and ground state.", "The crystal's relaxation began in space group C2/m with 10 atoms in the primitive cell, and ended within 0.03 Å of the higher symmetry of space group P6_3/mmc.", "Learned potentials relaxed some other structures of this formula and put them higher, and DFT didn't calculate them, so one may still be lower."]}, "run_times": {"this_property": ["r²SCAN+rVV10 single point with electric field gradients (10 atoms, 90 k-points): 26 s on 4 vCPUs (Intel Xeon).", "r²SCAN+rVV10 single point (10 atoms, 90 k-points): 64 s on 4 vCPUs (Intel Xeon).", "Together these used 6.0 vCPU-minutes."]}}